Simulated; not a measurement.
{"formula": "La3AlGe", "space_group": "C2/m", "property": "plasma frequency and Fermi velocity", "method": {"name": "r²SCAN", "program": "The DFT code and BoltzTraP2 26.3.1", "known_error": "In our tests on 28 metals, its plasma frequencies missed the measured ones by 13% in the median and were mostly too high, most of all in the magnets Fe and FeSn, at 1.7 and 2.6 times the measured."}, "notes": ["BoltzTraP2 interpolated the bands from 1497 irreducible k-points. The sums over the Fermi surface are at 300 K, without spin–orbit coupling. The plasma frequency is Drude's, unscreened. All electrons are taken to have one mean free path λ, which isn't calculated. Correlations that make electrons heavier are left out.", "These are the figures of the magnetic order that is given, and can change much with that order."], "caution": "The crystal's structure or ground state is in some doubt; see the notes after the results.", "structure": {"cell": {"a": 16.314, "b": 4.249, "c": 8.833, "beta": 94.77}, "sites": [["La", "4i", 0.0467, 0, 0.1649], ["La", "4i", 0.2356, 0, 0.8226], ["La", "4i", 0.4077, 0, 0.4288], ["Al", "4i", 0.2119, 0, 0.4332], ["Ge", "4i", 0.3919, 0, 0.071]], "relaxed_in": "r²SCAN", "starting_structure": "a calculated one from the Alexandria database"}, "values": {"plasma_frequency_eV": 1.54, "rms_fermi_velocity_1e5_m_per_s": 2.43, "resistivity_times_mean_free_path_1e-16_ohm_m2": 55.7, "lowest_plasma_frequency_eV": 1.24, "highest_plasma_frequency_eV": 1.74, "resistivity_times_mean_free_path_along_best_axis_1e-16_ohm_m2": 47.7, "resistivity_times_mean_free_path_along_worst_axis_1e-16_ohm_m2": 78.5, "spin_polarisation_of_current_percent": 53}, "ground_state": {"method": "r²SCAN", "program": "dft", "energy_above_hull_meV_per_atom": 79, "magnetic_order": "ferromagnetic", "kind_of_order_is_decided_in_this_method": false}, "notes_on_the_results": {"notes": ["The plasma frequency is 1.74 eV along b, 1.58 along a and 1.24 normal to the ab plane, with a root mean square of 1.54.", "The resistivity times λ is 47.7 × 10⁻¹⁶ Ω m² at 11° from the normal to the bc plane, 49.6 along b and 78.5 at 11° from c, with a harmonic mean of 55.7.", "The mean plasma frequency is 1.34 eV for the majority spin and 0.74 eV for the minority spin, which add in squares. In these sums the two spins have 0.36 and 0.10 states per eV and atom, with root-mean-square velocities of 2.41 and 2.50 × 10⁵ m/s. With one relaxation time, the current's spin polarisation is 53%, in favour of the majority spin.", "The remaining notes are on the crystal's structure and ground state.", "Another structure of this formula, one from Alexandria in space group Fmmm, lies 36 meV per atom below the crystal.", "The magnetic order is undecided, since the lowest states are too close to rank with confidence. DFT often gives a metal weak moments that the real one lacks, so this one's may not be real."]}, "run_times": {"this_property": ["r²SCAN single point with band energies, 8 runs (10 atoms, 360 k-points, spin-polarised): from 25 s (bands at 80 k-points) to 2.6 min (bands at 748 k-points) on 16 vCPUs, summing to 11 min.", "BoltzTraP2, band interpolation and Boltzmann transport, 4 runs (10 atoms): from 3 s (14 bands, 80 irreducible k-points) to 11 s (15 bands, 1,497 irreducible k-points) on 4 vCPUs (Intel Xeon), summing to 23 s.", "Together these used 3.1 vCPU-hours."]}}